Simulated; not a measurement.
{"formula": "CeAuSb2", "space_group": "P4/nmm", "property": "Mössbauer parameters", "of": {"nucleus": "121Sb"}, "method": {"name": "r²SCAN+rVV10", "program": "dft", "known_error": "In our tests its isomer shifts missed 16 measured ones by 0.5 mm/s on average, and its quadrupole couplings missed 83 measured ones of various elements, three of them Sb's, by 10% in the median."}, "notes": ["The parameters are for atoms at rest. Velocities are for the γ ray of 37.13 keV. The coupling is eQVzz, for the ground level's tabulated quadrupole moment Q of −543 mb (Stone, IAEA, INDC(NDS)-0833, 2021). A site's number counts its element's sites in the structure's order.", "The hyperfine field rests on the calculated magnetic order, leaves out its orbital and dipolar parts, and isn't given as a value. At Sb in Pd₂MnSb it was 15% too large (Phys. Rev. C 13, OSTI 7362589).", "The isomer shift is against InSb, from the density at the nucleus by a straight line that is fitted to the measured shifts of 16 sites. In our tests that line put InSb itself at +0.47 mm/s, and not at zero. How well it ranks similar crystals hasn't been tested.", "Spin–orbit coupling is left out, which can move the gradients at and beside Ce, Au and Sb. In our tests it moved some heavy elements' by next to nothing, and Bi's in Bi₂Se₃ by over half.", "The gradients are those of the magnetic state, whose order, uneven filling of the orbitals or slight distortion can give a site a gradient or an asymmetry that the structure's symmetry forbids.", "The remaining notes are on the crystal's structure and ground state.", "r²SCAN leaves the 4f electron of trivalent Ce at the Fermi level, which can make an insulator a metal. A partly filled 4f shell has several states in r²SCAN, and a calculation can end in one that is up to 0.1 eV per atom above the lowest.", "r²SCAN+rVV10 can give a metal moments that are too large, or that the real one lacks, and can choose the wrong order."], "caution": "The crystal's structure or ground state is in some doubt; see the notes after the results.", "values": {"sites": {"Sb1": {"isomer_shift_mm_per_s": -1.13, "quadrupole_coupling_mm_per_s": 15.85, "Vzz_1e21_V_per_m2": -36.2, "asymmetry": 0.0, "Vzz_axis": "along c", "contact_hyperfine_field_T": null}, "Sb2": {"isomer_shift_mm_per_s": 0.27, "quadrupole_coupling_mm_per_s": -7.97, "Vzz_1e21_V_per_m2": 18.2, "asymmetry": 0.15, "Vzz_axis": "along c", "contact_hyperfine_field_T": null}}, "mean_isomer_shift_mm_per_s": -0.43}, "structure": {"origin_choice": 2, "cell": {"a": 4.418, "c": 10.281}, "sites": [["Ce", "2c", 0.25, 0.25, 0.2539], ["Au", "2a", 0.75, 0.25, 0], ["Sb", "2b", 0.75, 0.25, 0.5], ["Sb", "2c", 0.25, 0.25, 0.8237]], "relaxed_in": "r²SCAN+rVV10", "starting_structure": "a calculated one from the Materials Project"}, "ground_state": {"method": "r²SCAN+rVV10", "program": "dft", "energy_above_hull_meV_per_atom": 8, "magnetic_order": "antiferromagnetic", "kind_of_order_is_decided_in_this_method": false}, "notes_on_the_results": {"notes": ["At Sb1 the calculation gives a contact hyperfine field of size 0.3 T.", "At Sb2 the calculation gives a contact hyperfine field of size 9.4 T.", "By Löwdin's projections, Sb1's valence shell holds 1.67 s and 3.37 p electrons, of which the p orbital along the axis of Vzz holds 1.35 electrons, and the two across it 1.01 each on average; Sb2's valence shell holds 1.60 s and 3.67 p electrons, of which the p orbital along the axis of Vzz holds 1.17 electrons, and the two across it 1.25 each on average. These counts move charge from anions to cations, so they compare only between sites with like neighbours, and to about 0.03 electron. In our tests such counts followed large changes of a gradient, but not always those of about 10%. In a few test crystals an s electron was worth about −19 mm/s of shift, and a p electron +1.", "The remaining notes are on the crystal's structure and ground state.", "The magnetic order is undecided, since the lowest states are too close to rank with confidence.", "A distortion to a lower symmetry strains the crystal by up to 0.3%, which is averaged out in the structure that is given."]}, "run_times": {"this_property": ["r²SCAN+rVV10 single point with electric field gradients, 2 runs (16 atoms, spin-polarised): 6.7 min (216 k-points) and 10 min (462 k-points) on 16 vCPUs (AMD EPYC).", "r²SCAN+rVV10 single point (16 atoms, 216 k-points, spin-polarised): 5.6 min on 16 vCPUs (AMD EPYC).", "Together these used 6.0 vCPU-hours."]}}